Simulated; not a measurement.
{"formula": "V3Co3Ga2", "space_group": "Pn-3m", "property": "orbital make-up of the electronic states", "method": {"name": "r²SCAN, with Löwdin's projections of the states", "program": "our DFT code", "known_error": "In our tests on 61 crystals, our DFT code and VASP agreed within 0.05 eV on a centre and 1 point on a share nine times in ten, but another choice of orbitals often changes a share by 10 to 60% of itself, and typically moves a centre by 0.1 eV, or by 0.3 for an early metal's d and 0.7 for a metal's p."}, "notes": ["Our DFT code projects the states on free atoms' orbitals, made orthogonal by Löwdin's method, and our own script averages over energy, so counts and shares are approximate.", "A shell's centre is the mean energy of the middle 80% of its filled states, over all its element's atoms, and its marks are the means around their 10% and 90% points. Its count includes its share of the bonds, so a formally empty shell has one too.", "Energies are from the Fermi level, and states are counted down to −12 eV, or −17 for V 3d, Ga 4s and Ga 4p. A shell may have gaps between its marks, so its centre is a mean and needn't be a level. Weight in a distant band can pull a mark far out, and the centre too.", "Densities of states are of both spins, and are converged to about 5%, except beside narrow peaks and in dips. Those at the Fermi level are averaged over about 0.1 eV, so beside a steep edge they take in its tail.", "The rest of the states lies in shells that aren't named, such as most elements' outer s, or in no orbital, as between the atoms. Most metals' empty p shells aren't projected on, so their neighbours' counts and shares take in part of that weight.", "The remaining notes are on the crystal's structure and ground state.", "r²SCAN puts the magnetic metals Cr, Fe and Co too low in energy beside many of their compounds, so one that has been made can seem unstable, most of all where that element is among its competing phases.", "r²SCAN can give a metal moments that are too large, or that the real one lacks, and can choose the wrong order."], "structure": {"origin_choice": 2, "cell": {"a": 5.777}, "sites": [["V", "2a", 0.25, 0.25, 0.25], ["V", "4b", 0, 0, 0], ["Co", "6d", 0.25, 0.75, 0.75], ["Ga", "4c", 0.5, 0.5, 0.5]], "relaxed_in": "r²SCAN", "starting_structure": "a calculated one, made by putting other elements into a structure from the Materials Project or the Crystallography Open Database and relaxing it with the learned potential PET-OMat"}, "values": {"filled_shells": {"V 3d": {"electrons_per_atom": 4.0, "centre_eV": -2.1, "lower_mark_eV": -4.5, "upper_mark_eV": -0.5}, "Co 3d": {"electrons_per_atom": 7.9, "centre_eV": -2.26, "lower_mark_eV": -3.9, "upper_mark_eV": -0.8}, "Ga 4s": {"electrons_per_atom": 1.2, "centre_eV": -7.83, "lower_mark_eV": -9.3, "upper_mark_eV": -4.0}, "Ga 4p": {"electrons_per_atom": 2.8, "centre_eV": -3.67, "lower_mark_eV": -6.0, "upper_mark_eV": -1.2}}, "states_at_the_fermi_level_per_eV_per_atom": 0.52, "mean_states_per_eV_per_atom_in_ranges_from_the_fermi_level": {"−1.5 to 0 eV": 0.97, "−0.3 to 0 eV": 0.5, "0 to 0.3 eV": 0.48, "0 to 1.5 eV": 1.05}, "shares_at_the_fermi_level_percent": {"V 3d": 54, "Co 3d": 36, "Ga 4p": 5, "Ga 4s": 1, "the rest": 5}, "states_at_the_fermi_level_per_eV_per_atom_of_its_element": {"V 3d": 0.75, "Co 3d": 0.5, "Ga 4s": 0.016, "Ga 4p": 0.095}}, "ground_state": {"method": "r²SCAN", "program": "our DFT code", "energy_above_hull_meV_per_atom": 51, "magnetic_order": "ferrimagnetic"}, "notes_on_the_results": {"notes": ["Within 1.5 eV of the Fermi level the density of states, per eV and atom and averaged over about 0.1 eV, is highest (2.00) at +1.05 eV. Within 1.5 eV of the Fermi level it is lowest (0.43) at −0.30 eV."]}, "run_times": {"this_property": ["Our DFT code, r²SCAN single point with density of states (16 atoms, 6×6×6 k-mesh, 12×12×12 k-mesh for the density of states, spin-polarised): 67 s on 16 vCPUs (Intel Xeon)."]}}